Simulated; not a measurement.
{"formula": "MgAl(HPO4)(PO4)·2H2O", "space_group": "P2_1", "property": "lattice thermal conductivity", "of": {"temperature_K": 600}, "method": {"name": "the phonons' Boltzmann equation with three-phonon, four-phonon and isotope scattering, and wave-like tunnelling between branches, on forces from r²SCAN", "program": "The DFT code, phono3py 4.13 and FourPhonon 1.3, with our own scripts for the force constants", "known_error": "In our tests near 300 K, some in PBEsol, crystals that were too anharmonic for this method or had imaginary modes came out at 0.3 to 4 times the measured value."}, "notes": ["The crystal is taken as perfectly ordered, and any mixing of its elements on one kind of site, as in a solid solution, would usually lower the conductivity, and greatly if their masses differ widely.", "An element's sites are numbered in the order in which the structure lists them.", "Wavevectors q are in the reciprocal axes of the conventional cell.", "The remaining notes are on the crystal's structure and ground state.", "The gap in r²SCAN is typically 20 to 30% too narrow, by our tests."], "caution": "Some of these results are doubtful; see the notes after them.", "structure": {"cell": {"a": 4.986, "b": 7.767, "c": 9.933, "beta": 102.92}, "sites": [["Mg", "2a", 0.0132, -0.0058, 0.3484], ["Al", "2a", 0.2249, 0.5403, 0.1265], ["H", "2a", 0.249, 0.1447, 0.1678], ["H", "2a", 0.25, 0.7367, 0.8297], ["H", "2a", 0.2484, 0.8252, 0.6893], ["H", "2a", 0.2847, 0.2741, 0.4934], ["H", "2a", 0.4143, 0.9739, 0.2054], ["P", "2a", 0.3087, 0.2571, 0.9201], ["P", "2a", 0.3614, 0.6092, 0.4353], ["O", "2a", 0.1129, 0.1029, 0.8838], ["O", "2a", 0.1583, 0.7379, 0.7327], ["O", "2a", 0.2106, 0.7767, 0.4128], ["O", "2a", 0.2337, 0.0281, 0.1996], ["O", "2a", 0.238, 0.4775, 0.5165], ["O", "2a", 0.252, 0.3377, 0.054], ["O", "2a", 0.2853, 0.3826, 0.8035], ["O", "2a", 0.3297, 0.149, 0.4823], ["O", "2a", 0.3942, 0.6851, 0.0372], ["O", "2a", 0.3983, 0.5234, 0.2989]], "relaxed_in": "r²SCAN", "starting_structure": "a calculated one from the Materials Cloud three-dimensional crystals database, as copied in the data set Massive Atomic Diversity"}, "values": {"conductivity_W_per_m_K": null}, "ground_state": {"method": "r²SCAN", "program": "dft", "energy_above_hull_meV_per_atom": 8, "magnetic_order": "none"}, "notes_on_the_results": {"notes": ["The conductivity isn't settled, since the calculation gives its phonons a mean width of 50.6% of their frequencies, counting none as over 100%, which is too wide for the method, whose limit is 8%. That width may be the method's error, since the crystal has stiff bonds, with phonons up to 3756 cm⁻¹, and where such bonds swing, as in a molecular ion, this method can overstate four-phonon scattering. Without four-phonon scattering, whose calculated rates are unsure once they are so high, the mean width would be 5.0%. The fitted force constants give no imaginary phonon.", "The solution itself came to 1.75 W/(m K), as a mean over directions. That and the figures below may be far off, and count as no values. In our tests, crystals that were too anharmonic mostly came out at 0.4 to 0.9 times their measured conductivities, but CuI at 4 times. The force constants were fitted to the forces in 142 randomly displaced supercells, with Born charges found by perturbation theory with r²SCAN.", "By direction, the solution came to 1.47 W/(m K) along a, 1.87 along b and 1.92 along c.", "The heat capacity is 3.20 MJ/(m³ K). In displacements as large as classical thermal motion's, the cubic forces are 21% of the harmonic ones. The strongest bonds set that figure, which says little of a loosely held atom. Over all the modes, most of which carry little heat, the phonons' widths are on average 50.6% of their frequencies, and would be 5.0% without four-phonon scattering. Four-phonon collisions make 63% of the scattering of those that carry the heat.", "Half of the heat is carried by phonons below 52 cm⁻¹, and nine tenths below 198, in a spectrum that reaches 3756 and whose widest gap runs from 1669 to 2872. Half is carried by free paths of over 2.8 nm, in modes that hold 0.35% of the heat capacity. Half is carried by phonons that are faster than 3.0 km/s, and half by those that live longer than 1.0 ps. These medians follow whichever modes still carry the heat, so more scattering can raise them.", "By frequency, in steps of 100 cm⁻¹ from zero, the shares of the heat are 81, 9, 4, 0, 0, 0, 0, 0 and 0%, with 5% above 900. By branch, counted from the lowest at each wavevector, the first 6 carry 31, 39, 9, 2, 1 and 1%, and the other 108 together 18%.", "These are the 8 modes with the largest shares of the heat on this mesh of 105 wavevectors, each with its number of equivalent wavevectors, its frequency, speed and lifetime, and their joint share: branch 2 at q = (0, 1/5, 0), ×2, 34 cm⁻¹, 3.8 km/s, 5.2 ps, 10.3%; branch 1 at q = (1/7, 0, 0), ×2, 33 cm⁻¹, 3.4 km/s, 2.8 ps, 5.2%; branch 1 at q = (0, 1/5, 0), ×2, 29 cm⁻¹, 3.4 km/s, 3.4 ps, 5.2%; branch 2 at q = (1/7, 1/5, −1/3), ×4, 58 cm⁻¹, 3.3 km/s, 1.6 ps, 5.1%; branch 2 at q = (0, 0, 1/3), ×2, 41 cm⁻¹, 3.1 km/s, 2.5 ps, 5.0%; branch 2 at q = (1/7, 1/5, 0), ×4, 47 cm⁻¹, 3.2 km/s, 1.4 ps, 3.9%; branch 1 at q = (0, 0, 1/3), ×2, 36 cm⁻¹, 2.9 km/s, 2.1 ps, 3.5%; branch 2 at q = (1/7, 0, 0), ×2, 36 cm⁻¹, 3.6 km/s, 1.7 ps, 3.4%. The modes nearest Γ also stand for the longer waves that the mesh misses, so their shares, and those of the lowest frequencies, depend on the mesh. The four-phonon rates are sampled at random, so the lifetime and share of a mode that is scattered mostly that way can be far off.", "It would be 36% higher without four-phonon scattering, the same with one isotope of each element, and the same by relaxation times. Tunnelling between modes gives 87% of it, or 1.5 W/(m K), which is left out of the shares of the heat above. Our own correction for the longest sound waves, which phono3py's mesh samples poorly, gives 3% of the conductivity. In grains of 100 nm, whose walls scatter every phonon, it is 1.73 W/(m K), or 99% as much. That includes 1.5 W/(m K) of tunnelling, which was calculated again with the walls' scattering added to the modes' widths. Of the heat in those grains, tunnelling aside, half is carried below 54 cm⁻¹ and nine tenths below 207, and the lowest three branches carry 77%. With tunnelling, the conductivity within such a grain is 1.46 W/(m K) along a, 1.85 along b and 1.91 along c. Tunnelling isn't calculated again for the mean values without four-phonon scattering and with one isotope of each element, but is held at 1.5 W/(m K).", "By the fitted force constants, the lowest optical mode at Γ is 87 cm⁻¹, moving the atoms mostly along a, with 69% of its kinetic energy on O (21% on O8 and 13% on O5) and 18% on P (10% on P2); and the lowest mode of the waves that double the cell, at q = (0, 0, 1/2), is 47 cm⁻¹, moving the atoms mostly along a, with 60% of its kinetic energy on O (12% on O8 and 12% on O5), 23% on P (19% on P2) and 11% on Mg. A mode can be low because its atoms are heavy, so these shares needn't show which atom is held most loosely.", "At 600 K its phonons are strongly damped. Heat then also shifts their frequencies, which is left out, and can change the value by a third or more. The widths and the four-phonon share may be too high, and the conductivity too low, since the crystal has stiff bonds, with phonons up to 3756 cm⁻¹, and where such bonds swing, as in a molecular ion, this method can overstate four-phonon scattering. Hydrogen's zero-point motion is large, and its effect on the force constants is left out. In our test, r²SCAN gave LiH 1.5 times its measured conductivity, and NaH 3 times a pressed pellet's.", "A separate calculation of its harmonic spectrum, by frozen waves, found no imaginary mode at its own wavevectors."]}, "run_times": {"this_property": ["Drawing of randomly displaced supercells: 11 s on 4 vCPUs (Intel Xeon).", "r²SCAN single point, 146 runs: from 4 s (114 atoms, 3 k-points) to 35 s (190 atoms, 6 k-points) on 16 vCPUs, summing to 25 min.", "r²SCAN DFPT permittivity and Born charges with their ground state (38 atoms, 30 k-points, further k-points of its own for the field's response): 18 s on 16 vCPUs (Intel Xeon).", "phono3py and FourPhonon, phonon Boltzmann transport with three-phonon scattering and randomly sampled four-phonon processes, after a fit of force constants to given forces (38 atoms, 105 three-phonon q-points): 29 min on 32 vCPUs (Intel Xeon).", "Together these used 22 vCPU-hours."]}}